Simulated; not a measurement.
{"formula": "Co5Ir", "space_group": "C2/m", "property": "magnetocrystalline anisotropy and orbital moments", "method": {"name": "r²SCAN with spin–orbit coupling, in the projected form, by second variation, summed by tetrahedra, without the spins' canting", "program": "dft", "known_error": "On 20 ferromagnetic metals in our tests, given their measured structures and orders, it had the measured easy direction for 16 and the anisotropy constant within a factor of two for 10, but another order can reverse its sign. r²SCAN has no unique form for spins that can tilt. On 60 random magnets with small cells, in the DFT code but with smearing, older PAW data and coarser k-meshes, the spin–orbit part in its multicollinear form, which we trust less, differed from the projected form's by a median of 21%, and had the other sign for 6."}, "notes": ["The anisotropy field is 2K/M, the magnetic hardness is √(K/μ₀M²), and the bound on the energy product is for a coercivity as large as that field.", "With so heavy an element, second variation can be a third off a self-consistent result.", "The anisotropy is for 0 K, and includes the dipolar energy. We haven't tested the orbital moments against measurements.", "An element's sites are numbered as they come in the structure.", "The remaining notes are on the crystal's structure and ground state.", "The magnetic orders were compared without spin–orbit coupling, which is strong on Ir, and can change which is lowest.", "r²SCAN can give a metal moments that are too large, or that the real one lacks, and can choose the wrong order."], "structure": {"cell": {"a": 9.059, "b": 2.834, "c": 5.769, "beta": 108.41}, "sites": [["Co", "2a", 0, 0, 0], ["Co", "4i", 0.3236, 0, 0.6739], ["Co", "4i", 0.3316, 0, 0.1523], ["Ir", "2c", 0, 0, 0.5]], "relaxed_in": "r²SCAN", "starting_structure": "a calculated one from the Alexandria database"}, "values": {"anisotropy_constant_MJ_per_m3": 3.11, "anisotropy_energy_meV_per_magnetic_atom": 0.27, "easy_axis": "[1 0 0.07]", "hard_axis": "b", "direction_is_clear_of_the_k_point_error": true, "anisotropy_field_T": 4.4, "magnetic_hardness_parameter": 1.1, "bound_on_the_energy_product_kJ_per_m3": 637, "spin_magnetisation_T": 1.79, "orbital_moments_μB": {"spins along [1 0 0.07]": {"Co2": 0.078, "Co3": 0.058, "Co1": 0.075, "Ir": 0.147}, "spins along [0.18 0 1]": {"Co2": 0.069, "Co3": 0.065, "Co1": 0.078, "Ir": 0.149}}}, "ground_state": {"method": "r²SCAN", "program": "dft", "energy_above_hull_meV_per_atom": null, "magnetic_order": "ferromagnetic"}, "notes_on_the_results": {"notes": ["Spin–orbit coupling is added to the collinear state by second variation. In r²SCAN the spin moments within atomic spheres are Co2 2.11, Co3 2.09, Co1 2.09, Ir 0.81 μB. The magnetic atoms are taken to be those of Co2, Co3 and Co1.", "The easiest direction is [1 0 0.07]. Spins along [0.18 0 1] cost 0.273 meV per magnetic atom more, and along b, the hardest, 0.884. The barrier between the first two is K = 3.11 MJ/m³, to within about 0.10 from the k-points and how they are summed.", "In meV per magnetic atom, the energy along [0.18 0 1] less that along [1 0 0.07] is made of +0.274 from spin–orbit coupling in second variation with smearing, −0.003 from removing the smearing and +0.001 from the dipolar fields between the atoms (without a sample's shape). Half the change in each element's spin–orbit energy is Co −0.051, Ir +0.327. That splits what two elements cause together equally between them, and would add up to the first part if second order were exact.", "Orbital moments are means over a site's atoms, projected on orthogonalised (Löwdin) atomic orbitals, in second variation, and positive where parallel to the atom's spin.", "The dipolar part is summed over the spin density of the run without spin–orbit coupling. It leaves out each atom's field on itself, taking an atom to be all the points that lie nearest to it.", "In its projected form, r²SCAN sees the spin density only along the direction that is being tested, so a tilt of the spins away from that direction has no exchange field. Symmetry lets the spins cant when they lie along some of these directions. The projected form leaves out the energy of that canting, which can exceed the whole anisotropy, and reverse its sign.", "The finest k-mesh has 17,280 points. The directions' energies are summed on it by tetrahedra, which have no smearing but converge more slowly with the k-mesh. The density, the spin and orbital moments and the elements' shares have a Gaussian smearing of 0.1 eV. The PAW data and the cutoff, of 627 eV, are the defaults of the DFT code.", "The remaining notes are on the crystal's structure and ground state.", "The crystal's relaxation began in space group Cm with 6 atoms in the primitive cell, and ended within 0.03 Å of the higher symmetry of space group C2/m.", "The energy above the hull isn't given."]}, "run_times": {"this_property": ["r²SCAN single point (6 atoms, 640 k-points, spin-polarised): 49 s on 4 vCPUs (Intel Xeon).", "NumPy and SciPy, dipolar sum over the spin density: 4 s on 4 vCPUs (Intel Xeon).", "r²SCAN single point with force-theorem magnetic anisotropy, continued from the converged state, 2 runs (6 atoms, 640 k-points, spin-polarised): 8.3 min (5,120-point k-mesh for the non-self-consistent bands) and 21 min (17,280-point k-mesh for the non-self-consistent bands) on 4 vCPUs (Intel Xeon).", "Together these used 2.0 vCPU-hours."]}}